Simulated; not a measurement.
{"step": "cyclo[CH2CH2CH2CH2CH2CH2CH2CH2]* → cyclo[CH2CH2CH2CH2CH2CH2CH2CH]* + H*", "face": "PtSi(011)", "about": "Part of a network of reactions for the thermal atomic layer deposition of PtSi on itself. The slab was cut from the crystal at rev-vdW-DF2's lattice (a = 5.657, b = 3.626, c = 5.967 Å), and is 8.2 Å thick, with its lowest 50% of atoms held and Si outermost. In rev-vdW-DF2 it had the lowest surface energy of 37 endings of 9 low-index faces that aren't polar, each in its smallest cell, at chemical potentials midway between those of the film's equilibria with its two neighbouring solids. In rev-vdW-DF2's tests of this slab with Cl, CO and an adatom, a finer k-mesh than the energies' moved an energy of adsorption by up to 0.02 eV (1.4%), and more held layers by 0.11 eV (9.7%), where the percentages are of those energies' mean size.", "method": "Plane-wave PAW DFT in our DFT code. rev-vdW-DF2 made the structures and vibrations, from starts that learned potentials proposed, and r²SCAN+rVV10, optB88-vdW and RPBE are single points on those structures. optB88-vdW is close kin to rev-vdW-DF2, so their agreement shows little, and RPBE has no dispersion, so it binds large fragments too weakly. A star marks what is adsorbed. Each fragment is alone in its cell on a clean face, where a film that grows is crowded and rough. Energies are electronic, with no zero-point energy unless they say so. The slab is Pt48Si48, with its lowest 48 atoms held, in a cell of 1.58 nm² by 27.5 Å, with a dipole correction. Its k-mesh is 2×2 shifted for structures and 2×2 shifted for energies, which are extrapolated from a Gaussian smearing of 0.2 eV. Each energy had a search for lower electronic states. rev-vdW-DF2's also tested for a magnet, and the other methods have spin only where it found one. Wavenumbers are with the slab held still, so by the reduced mass the stretch of a bond to one of its atoms is too low, by up to about half where that atom is much the lighter. Reactants and products are each at their lowest found, and apart, from runs that aren't among those timed here. Free molecules and solids were relaxed in rev-vdW-DF2 too, in cells and meshes of their own, and each method has one cutoff for them and the slab. Atoms count as bonded within 1.22 times the sum of their covalent radii plus 0.1 Å, and hollows of different stacking aren't told apart.", "search": "The learned potential PET-MAD began 18 scans and 40 guesses with the bonds half made, and refined the lowest, which it also tried at 24 other places. Another learned potential climbed from 32 copies of the lowest tops. DFT tried 4 of the lowest paths, and a lower one may exist. Moves between sites and conformers are taken to be faster than the step. One calculator jumped between all these structures, which is the likely cause of any warning on its trajectory's energy.", "known_errors": ["Against 15 barriers of small molecules on Ru, Rh, Ir and NiAl, derived from measurements (three are those of functionals that match molecular beams, one of them RPBE), the mean absolute error was 0.41 eV (46% of the mean size) in rev-vdW-DF2, 0.50 (55%) in r²SCAN+rVV10, 0.35 (39%) in optB88-vdW and 0.16 (18%) in RPBE. On average rev-vdW-DF2 put the 7 from the gas 0.56 eV (77%) too low, the 5 splittings on the surface 0.29 eV (31%) too low and the 3 recombinations 0.28 eV (22%) too high. In rev-vdW-DF2, 29 differences between them of over 0.2 eV (0.87 on average) were 58% off, and 86% had the right sign. So rev-vdW-DF2 missed our pass mark (0.2 eV and 25%, with differences under 50% off and 85% right in sign). RPBE met it. Trends between faces are barely tested. No measured case had a halogen, a precursor or a large ligand, or was on Mo or a silicide.", "A random 162 steps were searched again on PET-MAD alone, about three times as hard and from another seed. In rev-vdW-DF2 its top was over 0.1 eV lower (about 14% of a typical barrier) in 24, and that much higher in 11. Only 10 of the lower ones were converged saddles that lead to the products, and those were at most 0.5 eV lower.", "As a test of the program alone, VASP made r²SCAN+rVV10 single points on the same structures for 1099 steps of smaller fragments without spin. Its barriers differed from our DFT code's by a mean 0.004 eV (0.6% of their mean size), and by at most 0.03."], "outcome": "The top is a saddle that was converged on DFT's forces, with a negative curvature along its mode. DFT relaxations from its two sides gave the structures before and after it. Those could stop at 0.05 eV/Å, so either may be a shelf and no true minimum.", "top_above_the_reactants_eV": {"rev-vdW-DF2": 1.19, "r²SCAN+rVV10": 1.09, "optB88-vdW": 1.33, "RPBE": 1.44, "range": "0.35 eV, 28% of their mean size (0.24 eV without RPBE)"}, "top_above_the_free_molecule_eV": {"rev-vdW-DF2": 0.6, "r²SCAN+rVV10": 0.43, "optB88-vdW": 0.59, "RPBE": 1.78, "range": "1.35 eV, 159% of their mean size (0.17 eV without RPBE)", "signs": "agree"}, "reaction_energy_eV": {"rev-vdW-DF2": -0.99, "r²SCAN+rVV10": -1.29, "optB88-vdW": -0.92, "RPBE": -0.89, "range": "0.40 eV, 39% of their mean size (0.37 eV without RPBE)", "signs": "agree"}, "rates": {"about": "By transition-state theory, at kT/h over the highest in free energy of the top and the two sides, with no tunnelling, diffusion or count of equivalent paths. Where two fragments meet, a constant is per site, and is to be multiplied by both coverages. The adsorbate's atoms vibrate harmonically on a rigid slab, with imaginary modes and those under 50 cm⁻¹ raised to that, which understates the entropy of what is loosely bound.", "°C": [200, 300, 400], "forward": {"rev-vdW-DF2_zero_point_change_to_the_top_eV": -0.15, "rev-vdW-DF2_prefactor_over_the_top_at_300_°C_per_s": "9.1e+11", "log10_rate_constant_per_s": {"rev-vdW-DF2": [0.9, 2.9, 4.3], "r²SCAN+rVV10": [1.9, 3.7, 5.0], "optB88-vdW": [-0.6, 1.6, 3.2], "RPBE": [-1.8, 0.7, 2.4], "range": [3.7, 3.0, 2.6], "range_without_RPBE": [2.5, 2.1, 1.8]}}, "backward": {"rev-vdW-DF2_zero_point_change_to_the_top_eV": -0.07, "rev-vdW-DF2_prefactor_over_the_top_at_300_°C_per_s": "1.4e+13", "log10_rate_constant_per_s": {"rev-vdW-DF2": [-9.4, -5.4, -2.6], "r²SCAN+rVV10": [-11.5, -7.2, -4.1], "optB88-vdW": [-10.1, -6.0, -3.1], "RPBE": [-11.0, -6.7, -3.7], "range": [2.1, 1.8, 1.5], "range_without_RPBE": [2.1, 1.8, 1.5]}}, "from_the_gas": {"about": "Of an ideal gas that is trapped at every collision, and then either leaves or takes this step, on 15 sites a nm².", "collisions_per_site_and_s_at_10_Pa": [7600.0, 6900.0, 6400.0], "log10_chance_per_collision": {"rev-vdW-DF2": [-9.8, -8.8, -8.0], "r²SCAN+rVV10": [-8.0, -7.3, -6.7], "optB88-vdW": [-9.6, -8.6, -7.9], "RPBE": [-22.3, -19.1, -16.8], "range": [14.3, 11.8, 10.1], "range_without_RPBE": [1.8, 1.5, 1.3]}}}, "in_rev-vdW-DF2": {"apart": {"cyclo[CH2CH2CH2CH2CH2CH2CH2CH2]*": "no bond to the slab", "cyclo[CH2CH2CH2CH2CH2CH2CH2CH]*": "C to 1 Si", "H*": "H to 1 Si"}, "along_the_path": {"before": {"eV_against_the_top_on_the_structures_mesh": -1.09, "parting_C16–H18_Å": 1.11, "bonded": "no bond to the slab"}, "top": {"eV_against_the_top_on_the_structures_mesh": 0.0, "parting_C16–H18_Å": 1.5, "bonded": "C to 1 Si; H to 1 Si"}, "after": {"eV_against_the_top_on_the_structures_mesh": -1.15, "parting_C16–H18_Å": 2.98, "bonded": "C to 1 Si; H to 1 Pt"}}, "at_the_top": {"bonds_to_the_slab_Å": {"C16–Si(s)": [2.18], "H18–Si(s)": [1.7]}, "own_bonds_Å": {"C1–C4": 1.53, "C4–C7": 1.54, "C7–C10": 1.54, "C10–C13": 1.54, "C13–C16": 1.54, "C16–C19": 1.52, "C1–C22": 1.53, "C19–C22": 1.54}, "bader_charge_e": -0.25, "bader_charges_e": {"C1": 0.05, "C4": 0.04, "C7": 0.04, "C10": 0.03, "C13": 0.04, "C16": -0.36, "C19": 0.03, "C22": 0.04}, "work_function_eV": {"clean": 5.07, "with_it": 4.47}, "largest_move_of_a_slab_atom_Å": 0.12, "wavenumbers_cm-1": "1196i 35 44 63 72 122 149 175 200 227 266 322 362 412 462 477 526 684 719 777 784 839 862 875 905 930 957 987 1006 1040 1057 1083 1095 1104 1126 1161 1195 1209 1246 1250 1273 1280 1295 1320 1329 1332 1337 1344 1349 1416 1417 1425 1430 1434 1449 1455 1514 2862 2895 2904 2914 2915 2917 2923 2937 2943 2947 2951 2954 2960 2966 2980", "structure_Å": "C1 0.00 0.00 4.03; H2 0.42 -0.93 3.60; H3 0.05 -0.12 5.13; C4 0.89 1.17 3.62; H5 1.87 1.04 4.11; H6 1.12 1.12 2.53; C7 0.37 2.59 3.93; H8 -0.21 2.58 4.87; H9 1.24 3.23 4.12; C10 -0.44 3.29 2.82; H11 -0.34 4.38 2.98; H12 0.04 3.10 1.84; C13 -1.95 3.01 2.73; H14 -2.37 2.92 3.74; H15 -2.45 3.89 2.29; C16 -2.41 1.78 1.92; H17 -3.49 1.65 2.14; H18 -1.74 2.34 0.69; C19 -1.67 0.47 2.14; H20 -0.69 0.52 1.63; H21 -2.21 -0.34 1.63; C22 -1.47 0.13 3.63; H23 -1.99 -0.82 3.86; H24 -1.96 0.89 4.26; Si(s) -3.17 1.93 -0.12"}}, "notes": ["In RPBE the reactant lies above the free molecule at this structure, so that method's rates here mean little.", "No barrier was sought between the gas and its adsorbed state."], "run_times": ["a search for a fragment's poses with the learned potential PET-MAD (120 atoms): 855 s on 16 vCPUs (Intel Xeon).", "a search for a step's saddles with the learned potential PET-MAD (120 atoms): 1,777 s on 16 vCPUs (AMD EPYC).", "rev-vdW-DF2 search for a saddle and its ends in our DFT code, with the learned potential PET-MAD choosing the steps, 2 runs (120 atoms): 1,192 to 1,441 s each on 16 vCPUs (AMD EPYC, Intel Xeon).", "rev-vdW-DF2 relaxation of a slab in our DFT code (96 atoms): 43 s on 16 vCPUs (AMD EPYC).", "rev-vdW-DF2 single point on a slab in our DFT code, with a search for lower electronic states, 3 runs (96 to 120 atoms): 36 to 630 s each on 16 vCPUs (AMD EPYC, Intel Xeon).", "r²SCAN+rVV10 single point on a slab in our DFT code, with a search for lower electronic states, 2 runs (96 to 120 atoms): 139 to 297 s each on 16 vCPUs (AMD EPYC, Intel Xeon).", "optB88-vdW single point on a slab in our DFT code, with a search for lower electronic states, 2 runs (96 to 120 atoms): 39 to 92 s each on 16 vCPUs (AMD EPYC, Intel Xeon).", "RPBE single point on a slab in our DFT code, with a search for lower electronic states, 2 runs (96 to 120 atoms): 25 to 145 s each on 16 vCPUs (AMD EPYC).", "searches for saddles and their ends with a learned potential, and not DFT (120 atoms): 23 s on one shared H100.", "rev-vdW-DF2 force constants of an adsorbate by finite differences in our DFT code, 4 runs (120 atoms): 687 to 1,716 s each on 16 vCPUs (AMD EPYC, Intel Xeon)."]}